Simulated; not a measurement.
{"formula": "Ta2Rh2Pt", "space_group": "C2/m", "property": "optical response and colour of a metal", "method": {"name": "r²SCAN", "program": "dft", "known_error": "In our tests on 21 metals, its reflectance near 633 nm missed the measured one by 4 percentage points in the median, but by 19 to 28 in copper, TiN and AuAl₂, and in an earlier test by 38 in VN."}, "notes": ["The spectrum is that of independent particles, without local fields or spin–orbit coupling. The free electrons' damping isn't calculated, but taken as 0.1 eV. The transitions between bands are smeared by 0.1 eV, and their lifetimes, which would smooth peaks and dips, are left out.", "A reflectance is a flat surface's at normal incidence, and the colour is that of its mirror reflection in daylight. They and ε are means over polarisations. The film is free-standing and has that mean ε, and the sunlight is AM1.5G. The sphere is far smaller than the wavelength, and a value for a range is a mean over photon energy.", "The lowest plasmon is taken as the first energy at which ε₁ rises through zero with an ε₂ under 2, or under 5 if that zero is sharp. The strongest peak of energy loss can lie far higher. Over 8 eV ε₁ often grazes zero, so the plasmon can be many eV wide, and another zero could have counted. Its energy hasn't been tested against measurement."], "values": {"unscreened_plasma_energy_of_free_electrons_eV": 4.03, "least_unscreened_plasma_energy_over_polarisations_eV": 3.72, "polarisation_of_plasmon_and_onset": "in the direction in which the crystal conducts best", "lowest_plasmon_eV": 13.56, "interband_onset_eV": null, "reflectance_percent": {"450 nm": 55, "550 nm": 56, "633 nm": 57, "650 nm": 57}, "permittivity_at_633_nm": {"ε1": 3.9, "ε2": 29}, "interband_ε2": {"0.5 eV": 90, "0.75 eV": 68, "1 eV": 49, "1.25 eV": 34, "1.5 eV": 33, "2 eV": 28, "3 eV": 22, "5 eV": 12}, "colour_CIELAB": {"L*": 80, "a*": 0, "b*": 1, "C*": 1}, "sunlight_absorbed_by_an_opaque_piece_percent": 39, "daylight_through_a_10_nm_film_percent": 16, "width_of_hyperbolic_range_eV": 0.0, "absorption_of_a_small_sphere_in_water_um2_per_um3": {"400 to 700 nm": 9.6, "700 to 1350 nm": 4.1}, "mean_interband_ε2_from_800_to_2500_nm": 52}, "structure": {"cell": {"a": 8.88, "b": 3.907, "c": 6.246, "beta": 134.06}, "sites": [["Ta", "4i", 0.42, 0, 0.2102], ["Rh", "4i", 0.1977, 0, 0.6099], ["Pt", "2a", 0, 0, 0]], "relaxed_in": "r²SCAN", "starting_structure": "a calculated one from the Alexandria database"}, "ground_state": {"method": "r²SCAN", "program": "dft", "energy_above_hull_meV_per_atom": 86, "magnetic_order": "none"}, "notes_on_the_results": {"notes": ["The free electrons' plasma energy is 4.03 eV (4.2 nearly perpendicular to the ab plane, 4.1 along b and 3.7 at 6° from a). The plasmon is given for light polarised in the direction in which the crystal conducts best. That polarisation's ε₁ first rises through zero at 0.45 eV, but with an ε₂ of 127 that is too damped to count as a plasmon. The lowest zero that is sharp, or has little loss, is the plasmon at 13.56 eV.", "For light polarised in the direction in which the crystal conducts best, the ε₂ of the transitions between bands is already over 1 at 0.3 eV, the lowest energy that is looked at, so no onset is given. A clear window, in which it stays under 1 just above the plasmon, is looked for only where the plasmon lies under 5 eV.", "At 633 nm, by axis, ε is −4.2 + 35i perpendicular to the ab plane, 7.2 + 21i along a and 8.6 + 31i along b. Depending on the polarisation, the reflectance runs from 50 to 64%, a contrast of 14 points.", "The absorption of a small sphere of it in water has no strong, clear peak between 0.5 and 5 eV, but rises to 43 μm² per μm³ by 5 eV. The sphere's plasmon needs ε₁ near −3.5 and a small ε₂.", "From 0.83 eV to 3.97 eV, ε₁ is negative for one polarisation and positive for another, and that is the widest of several such stretches. But to count as hyperbolic it has to be larger in size than ε₂ in both, and no such range is 0.05 eV wide. Within that stretch it comes nearest at 1.27 eV, where ε is −15 + 40i at 24° from c and 12 + 33i at 20° from a."]}, "run_times": {"this_property": ["r²SCAN single point with independent-particle optics (5 atoms, 768 k-points, 384-point k-mesh for the optics, 90 bands, k·p interpolation between the k-points): 2.5 min on 4 vCPUs (Intel Xeon)."]}}